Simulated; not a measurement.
{"formula": "SrCa2V2O8", "space_group": "R-3", "property": "refractive index and optical absorption", "method": {"name": "r²SCAN by independent particles, moved to HSE06's gap, without excitons, local fields, phonons or spin–orbit coupling", "program": "dft", "known_error": "In our tests on 54 crystals with direct gaps over 1.2 eV, it missed the refractive index measured below the gap by 3% on average, while Abbe numbers were about a quarter too high, and absorption near the edge was often only half the measured."}, "notes": ["The onsets share the error of HSE06's gap. In our tests on 35 oxides of early transition metals to which it gave over 4 eV, HSE06's gap was always wider than the measured one, mostly an edge of absorption, by 1.0 eV on average.", "Coordinates of k are in the reciprocal axes of the conventional cell.", "The remaining notes are on the crystal's structure and ground state.", "In our tests on thirteen oxides of pentavalent V, the gap in r²SCAN was from 13% narrower than the measured one to 30% wider, and more often wider."], "values": {"refractive_index_at_long_wavelengths": 1.98, "electronic_permittivity": 3.91, "refractive_index_at_589_nm": 2.02, "refractive_index_at_589_nm_by_polarisation": {"across c": 2.01, "along c": 2.04}, "birefringence_at_long_wavelengths": 0.029, "birefringence_at_589_nm": 0.032, "abbe_number": 31, "onset_of_direct_absorption_at_1_per_μm_eV": 5.39, "onset_above_band_gap_eV": 0.07, "onset_of_direct_absorption_at_10_per_μm_eV": 5.45, "direct_absorption_at_589_nm_per_μm": 0, "efficiency_of_an_ideal_solar_cell_0.5_μm_thick_by_direct_absorption_percent": 0.0}, "structure": {"cell": {"a": 5.518, "c": 19.304}, "sites": [["Sr", "3a", 0, 0, 0], ["Ca", "6c", 0, 0, 0.1988], ["V", "6c", 0, 0, 0.4084], ["O", "6c", 0, 0, 0.3213], ["O", "18f", 0.0032, 0.427, 0.2296]], "relaxed_in": "r²SCAN", "starting_structure": "a calculated one, made by putting other elements into a structure from the Materials Project or the Crystallography Open Database and relaxing it with the learned potential PET-OMat"}, "ground_state": {"method": "r²SCAN", "program": "dft", "energy_above_hull_meV_per_atom": 0, "magnetic_order": "none"}, "notes_on_the_results": {"notes": ["Every transition is moved up by 1.24 eV, which makes the least direct gap 5.39 eV, as in HSE06. The band gap in HSE06 is 5.32 eV, and without phonons nothing is absorbed between the two.", "The transition across r²SCAN's least direct gap, at a point near k = (0.48, −0.14, 1), is weak: its Kane energy 2|p|²/m is 0.20 eV, as a mean over polarisations (0.29 across c and 0.01 along c). The first transition at that point whose mean Kane energy is 1 eV or more lies 1.79 eV higher. But absorption is strong just above that gap, so the transition across the least direct gap doesn't describe the edge.", "The polarisations' onsets lie close together: their spread, from where one reaches 1 per μm to where all do, is 0.02 eV.", "Up to 12 eV, the mean ε₂, smoothed, has peaks of 6.1 at 5.8 eV, 4.8 at 7.1 eV and 6.9 at 9.2 eV."]}, "run_times": {"this_property": ["HSE06 single point with band energies (13 atoms, 32 k-points, bands at 2 k-points): 16 s on 16 vCPUs (AMD EPYC).", "r²SCAN single point with independent-particle optics, 2 runs (13 atoms, 100 k-points): 10 s (1 k-point for the optics, 48 empty bands) and 3.4 min (63 empty bands) on 4 vCPUs (AMD EPYC).", "Together these used 19 vCPU-minutes."]}}